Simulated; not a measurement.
{"formula": "BPO4", "space_group": "I-4", "property": "relaxed structure and ground state", "method": {"name": "PBEsol", "program": "VASP 6.6.1", "in_general": "The crystal is relaxed with density functional theory in VASP, a plane-wave PAW code, using PBEsol, a GGA functional, with spin. DFT starts from a learned potential's guess (PET-MAD or PET-OMat) where that lies near the starting structure, and from the starting structure too where the guess goes far. A few collinear magnetic orders are tried wherever a moment survives, and the relaxation keeps the starting symmetry unless such an order lowers it. All this is at 0 K, for perfectly ordered crystals, without zero-point energy, spin–orbit coupling, a Hubbard U or long-range dispersion forces. VASP gives the energies, forces and stresses, and our own optimiser moves the atoms and the cell, with the stress corrected for the finite cutoff."}, "structure": {"cell": {"a": 4.376, "c": 6.668}, "sites": [["B", "2a", 0, 0, 0], ["P", "2c", 0, 0.5, 0.25], ["O", "8g", 0.1382, 0.2408, 0.1231]], "relaxed_in": "PBEsol", "starting_structure": "a measured one from the Crystallography Open Database", "before_relaxation": {"space_group": "I-4", "cell": {"a": 4.332, "c": 6.64}, "sites": [["B", "2a", 0, 0, 0], ["P", "2c", 0, 0.5, 0.25], ["O", "8g", 0.138, 0.24, 0.119]]}}, "values": {"volume_Å3_per_atom": 10.64, "density_g_per_cm3": 2.75, "formation_energy_eV_per_atom": -2.39, "band_gap_eV": 7.33, "least_direct_gap_eV": 7.54, "magnetic_order": "none"}, "measured": ["Measured at an unlisted temperature: a = 4.332 Å and c = 6.640 Å (Zeitschrift für Physikalische Chemie, Abteilung B: Chemie der Elementarprozesse, Aufbau der Materie 24, 215, 1934; COD 1010299). Cells that old were often given in kX units, and so may be 0.2% too short. The relaxed volume is 2.5% larger. In the measured cell, the relaxed fractional coordinates put every atom within 0.03 Å of its measured place."], "notes_on_the_results": {"notes": ["Relaxed BPO₄: space group I-4, 6 atoms in the primitive cell, 10.64 Å³ per atom, 2.75 g/cm³", "Neighbours: B has 4 O at 1.47 Å. P has 4 O at 1.54 Å. O has 1 B at 1.47 Å and 1 P at 1.54 Å (B–O–P 132°).", "Formation energy: −2.390 eV per atom, from α-rhombohedral B (space group R-3m), black P (space group Cmce; measured enthalpies start from red P or else from white P, which lies higher) and O₂ molecules.", "Magnetism: no moments survive from a start with parallel spins.", "Band gap (PBEsol): 7.33 eV, indirect, from the zone-boundary point k = (0, 0, 1) to Γ. The least direct gap is 7.54 eV, at Γ. Here k is in the reciprocal axes of the conventional cell."]}, "run_times": {"this_calculation": ["VASP, PBEsol single point, 2 runs (6 atoms): 10 s (300 k-points) and 11 s (75 k-points, spin-polarised, light settings) on 16 vCPUs.", "The learned potential PET-OMat, finite-difference Hessian to precondition DFT's relaxation (6 atoms): 9 s on 4 vCPUs (AMD EPYC).", "VASP, PBEsol relaxation (6 atoms, 75 k-points, 3 steps): 18 s on 16 vCPUs (Intel Xeon).", "VASP, PBEsol single point with band energies (6 atoms, 128 k-points, bands at 147 k-points): 14 s on 16 vCPUs (Intel Xeon).", "Together these used 15 vCPU-minutes."]}}